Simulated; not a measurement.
{"formula": "UO3", "space_group": "P2_1/m", "property": "relaxed structure and ground state", "method": {"name": "vdW-DF-cx", "program": "VASP 6.6.1", "in_general": "The crystal is relaxed with density functional theory in VASP, a plane-wave PAW code, using vdW-DF-cx, a nonlocal van der Waals functional, with spin. DFT starts from a learned potential's guess (PET-MAD or PET-OMat) where that lies near the starting structure, and from the starting structure too where the guess goes far. A few collinear magnetic orders are tried wherever a moment survives, and the relaxation keeps the starting symmetry unless such an order lowers it. All this is at 0 K, for perfectly ordered crystals, without zero-point energy, spin–orbit coupling or a Hubbard U. VASP gives the energies, forces and stresses, and our own optimiser moves the atoms and the cell, with the stress corrected for the finite cutoff."}, "notes": ["Uranium has no stable isotope, so this crystal is radioactive."], "values": {"volume_Å3_per_atom": 15.14, "density_g_per_cm3": 7.84, "formation_energy_eV_per_atom": -2.973, "band_gap_eV": 1.44, "least_direct_gap_eV": 1.44, "magnetic_order": "none"}, "structure": {"cell": {"a": 4.063, "b": 14.173, "c": 10.55, "beta": 94.53}, "sites": [["U", "2a", 0, 0, 0], ["U", "2e", 0.0829, 0.25, 0.3138], ["U", "2e", 0.1883, 0.25, 0.8024], ["U", "4f", 0.4267, 0.5205, 0.6935], ["O", "2d", 0.5, 0, 0.5], ["O", "2e", 0.0497, 0.25, 0.1433], ["O", "2e", 0.1293, 0.25, 0.4838], ["O", "2e", 0.5246, 0.25, 0.9237], ["O", "2e", 0.8109, 0.25, 0.6999], ["O", "4f", 0.0096, 0.616, 0.0787], ["O", "4f", 0.0662, 0.0527, 0.2653], ["O", "4f", 0.3506, 0.1145, 0.7106], ["O", "4f", 0.4181, 0.6617, 0.6734], ["O", "4f", 0.4705, 0.5308, 0.8942]], "relaxed_in": "vdW-DF-cx", "starting_structure": "a calculated one from the Materials Project", "before_relaxation": {"space_group": "P2_1", "cell": {"a": 4.075, "b": 14.51, "c": 10.486, "beta": 97.48}, "sites": [["U", "2a", 0.0026, 0, 0.0014], ["U", "2a", 0.1602, 0.2358, 0.343], ["U", "2a", 0.2017, 0.252, 0.8015], ["U", "2a", 0.3447, 0.516, 0.6656], ["U", "2a", 0.3854, 0.9759, 0.6992], ["O", "2a", 0.0043, 0.3843, 0.9243], ["O", "2a", 0.0177, 0.1187, 0.939], ["O", "2a", 0.0927, 0.455, 0.2278], ["O", "2a", 0.0971, 0.2404, 0.1706], ["O", "2a", 0.1527, 0.0534, 0.3279], ["O", "2a", 0.1982, 0.7441, 0.2976], ["O", "2a", 0.2248, 0.2359, 0.516], ["O", "2a", 0.2964, 0.496, 0.472], ["O", "2a", 0.3094, 0.3791, 0.7009], ["O", "2a", 0.3385, 0.6628, 0.6505], ["O", "2a", 0.3519, 0.1046, 0.7177], ["O", "2a", 0.3561, 0.8448, 0.6577], ["O", "2a", 0.4229, 0.5304, 0.8604], ["O", "2a", 0.4525, 0.7546, 0.0733], ["O", "2a", 0.4613, 0.9755, 0.9102]]}}, "notes_on_the_results": {"notes": ["Relaxed UO₃: space group P2_1/m, 40 atoms in the primitive cell, 15.14 Å³ per atom, 7.84 g/cm³", "The crystal began in space group P2_1 with 40 atoms in the primitive cell, and ended within 0.03 Å of this higher symmetry.", "Neighbours: U1 and U2 have 8 O (2 at 1.79 to 1.84, 4 at 2.33 to 2.40 and 2 at 2.84 to 2.89 Å, the nearest two 178 to 180° apart). U3 has 7 O (2 at 1.80 to 1.81, 4 at 2.27 to 2.45 and 1 at 2.83 Å, the nearest two 171° apart) [1 more O at 3.07 Å]. U4 has 6 O at 1.95 to 2.13 Å. O1 has 2 U at 2.11 Å (180° apart). O2, O3 and O4 have 1 U at 1.79 to 1.80 Å. O5 has 2 U at 1.81 and 2.83 Å (121° apart). O6 and O8 have 2 U (1 at 1.84 to 1.95 and 1 at 2.27 to 2.45 Å) (157 to 158° apart). O7 has 4 U (2 at 2.12 to 2.13 and 2 at 2.84 to 2.89 Å, the nearest two 146° apart). O9 has 3 U (1 at 2.01, 1 at 2.38 and 1 at 2.40 Å). O10 has 3 U (1 at 2.12, 1 at 2.33 and 1 at 2.38 Å). The shortest U–U distance is 3.80 Å.", "DFT ends in this structure both from the starting structure and from a learned potential's guess.", "Formation energy: −2.973 eV per atom, from α-U (space group Cmcm) and O₂ molecules.", "Magnetism: no moments survive from a start with parallel spins.", "Band gap (vdW-DF-cx): 1.44 eV, direct, at Γ. The conduction bands are as low at the zone-boundary point k = (0, 0, 0.5), to within 0.01 eV. Spin–orbit coupling, which is left out, may narrow this gap, as it does those of UO₃'s forms by 0.4 to 1.0 eV (Wei et al., 2025). Here k is in the reciprocal axes of the conventional cell."]}, "run_times": {"this_calculation": ["The learned potential PET-OMat, first guess at the structure, which DFT may not use (40 atoms): 12 s on 4 vCPUs (Intel Xeon).", "VASP, vdW-DF-cx single point, 2 runs (40 atoms, 8 k-points, spin-polarised, light settings): 4.1 to 4.3 min each on 32 vCPUs.", "The learned potential PET-OMat, finite-difference Hessian to precondition DFT's relaxation, 4 runs (40 atoms): 17 to 22 s each on 4 vCPUs, summing to 79 s.", "VASP, vdW-DF-cx relaxation, 4 runs (40 atoms): from 12 min (8 k-points, 3 steps) to 61 min (8 k-points, 16 steps) on 32 vCPUs, summing to 2.6 h.", "VASP, vdW-DF-cx single point with band energies (40 atoms, 20 k-points, bands at 78 k-points): 26 min on 32 vCPUs (AMD EPYC).", "Together these used 103 vCPU-hours."]}}